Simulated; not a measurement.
{"step": "CH3NCH2* → CH2NCH2* + H*", "face": "NiSi₂(111)", "about": "Part of a network of reactions for the thermal atomic layer deposition of NiSi2 on itself. The slab was cut from the crystal at rev-vdW-DF2's lattice (a = 5.437 Å), and is 10.9 Å thick, with its lowest 50% of atoms held and Si outermost. In rev-vdW-DF2 it had the lowest surface energy of 18 endings of 9 low-index faces that aren't polar, each in its smallest cell, at chemical potentials midway between those of the film's equilibria with its two neighbouring solids. In rev-vdW-DF2's tests of this slab with Cl, CO and an adatom, a finer k-mesh than the energies' moved an energy of adsorption by up to 0.02 eV (2.5%), a wider cell (where the site was the same) by 0.009 eV (1.1%), and more held layers by 0.01 eV (1.2%), where the percentages are of those energies' mean size.", "method": "Plane-wave PAW DFT in our DFT code. rev-vdW-DF2 made the structures and vibrations, from starts that learned potentials proposed, and r²SCAN+rVV10, optB88-vdW and RPBE are single points on those structures. optB88-vdW is close kin to rev-vdW-DF2, so their agreement shows little, and RPBE has no dispersion, so it binds large fragments too weakly. A star marks what is adsorbed. Each fragment is alone in its cell on a clean face, where a film that grows is crowded and rough. Energies are electronic, with no zero-point energy unless they say so. The slab is Ni36Si72, with its lowest 54 atoms held, in a cell of 1.15 nm² by 27.5 Å, with a dipole correction. Its k-mesh is 2×2 shifted for structures and 3×3 shifted for energies, which are extrapolated from a Gaussian smearing of 0.2 eV. Each energy had a search for lower electronic states. rev-vdW-DF2's also tested for a magnet, and the other methods have spin only where it found one. Wavenumbers are with the slab held still, so by the reduced mass the stretch of a bond to one of its atoms is too low, by up to about half where that atom is much the lighter. Reactants and products are each at their lowest found, and apart, from runs that aren't among those timed here. Free molecules and solids were relaxed in rev-vdW-DF2 too, in cells and meshes of their own, and each method has one cutoff for them and the slab. Atoms count as bonded within 1.22 times the sum of their covalent radii plus 0.1 Å, and hollows of different stacking aren't told apart.", "search": "The learned potential PET-MAD began 18 scans and 40 guesses with the bonds half made, and refined the lowest, which it also tried at 24 other places. Another learned potential climbed from 32 copies of the lowest tops. DFT tried 3 of the lowest paths, and a lower one may exist. Moves between sites and conformers are taken to be faster than the step. One calculator jumped between all these structures, which is the likely cause of any warning on its trajectory's energy.", "known_errors": ["Against 15 barriers of small molecules on Ru, Rh, Ir and NiAl, derived from measurements (three are those of functionals that match molecular beams, one of them RPBE), the mean absolute error was 0.41 eV (46% of the mean size) in rev-vdW-DF2, 0.50 (55%) in r²SCAN+rVV10, 0.35 (39%) in optB88-vdW and 0.16 (18%) in RPBE. On average rev-vdW-DF2 put the 7 from the gas 0.56 eV (77%) too low, the 5 splittings on the surface 0.29 eV (31%) too low and the 3 recombinations 0.28 eV (22%) too high. In rev-vdW-DF2, 29 differences between them of over 0.2 eV (0.87 on average) were 58% off, and 86% had the right sign. So rev-vdW-DF2 missed our pass mark (0.2 eV and 25%, with differences under 50% off and 85% right in sign). RPBE met it. Trends between faces are barely tested. No measured case had a halogen, a precursor or a large ligand, or was on Mo or a silicide.", "A random 162 steps were searched again on PET-MAD alone, about three times as hard and from another seed. In rev-vdW-DF2 its top was over 0.1 eV lower (about 14% of a typical barrier) in 24, and that much higher in 11. Only 10 of the lower ones were converged saddles that lead to the products, and those were at most 0.5 eV lower.", "As a test of the program alone, VASP made r²SCAN+rVV10 single points on the same structures for 1099 steps of smaller fragments without spin. Its barriers differed from our DFT code's by a mean 0.004 eV (0.6% of their mean size), and by at most 0.03."], "outcome": "The top is a saddle that was converged on DFT's forces, with a negative curvature along its mode. DFT relaxations from its two sides gave the structures before and after it. Those could stop at 0.05 eV/Å, so either may be a shelf and no true minimum.", "top_above_the_reactants_eV": {"rev-vdW-DF2": 0.78, "r²SCAN+rVV10": 0.78, "optB88-vdW": 0.81, "RPBE": 0.89, "range": "0.11 eV, 13% of their mean size (0.03 eV without RPBE)"}, "top_above_the_free_molecule_eV": {"rev-vdW-DF2": -0.58, "r²SCAN+rVV10": -0.71, "optB88-vdW": -0.6, "RPBE": 0.3, "range": "1.01 eV, 184% of their mean size (0.13 eV without RPBE)", "signs": "differ, but only by RPBE's"}, "reaction_energy_eV": {"rev-vdW-DF2": 0.17, "r²SCAN+rVV10": 0.0, "optB88-vdW": 0.22, "RPBE": 0.42, "range": "0.42 eV, 207% of their mean size (0.22 eV without RPBE)", "signs": "too near zero to tell"}, "rates": {"about": "By transition-state theory, at kT/h over the highest in free energy of the top and the two sides, with no tunnelling, diffusion or count of equivalent paths. Where two fragments meet, a constant is per site, and is to be multiplied by both coverages. The adsorbate's atoms vibrate harmonically on a rigid slab, with imaginary modes and those under 50 cm⁻¹ raised to that, which understates the entropy of what is loosely bound.", "°C": [200, 300, 400], "forward": {"rev-vdW-DF2_zero_point_change_to_the_top_eV": -0.14, "rev-vdW-DF2_prefactor_over_the_top_at_300_°C_per_s": "1.1e+12", "log10_rate_constant_per_s": {"rev-vdW-DF2": [5.2, 6.4, 7.3], "r²SCAN+rVV10": [5.1, 6.3, 7.2], "optB88-vdW": [4.8, 6.1, 7.0], "RPBE": [4.0, 5.4, 6.4], "range": [1.2, 1.0, 0.9], "range_without_RPBE": [0.4, 0.3, 0.3]}}, "backward": {"rev-vdW-DF2_zero_point_change_to_the_top_eV": -0.04, "rev-vdW-DF2_prefactor_over_the_top_at_300_°C_per_s": "1.2e+13", "log10_rate_constant_per_s": {"rev-vdW-DF2": [7.0, 8.1, 8.9], "r²SCAN+rVV10": [5.1, 6.5, 7.5], "optB88-vdW": [7.2, 8.2, 9.0], "RPBE": [8.4, 9.3, 9.9], "range": [3.3, 2.8, 2.4], "range_without_RPBE": [2.1, 1.7, 1.5]}}, "from_the_gas": {"about": "Of an ideal gas that is trapped at every collision, and then either leaves or takes this step, on 15 sites a nm².", "collisions_per_site_and_s_at_10_Pa": [12000.0, 11000.0, 10000.0], "log10_chance_per_collision": {"rev-vdW-DF2": [0.0, -0.2, -0.6], "r²SCAN+rVV10": [0.0, 0.0, -0.1], "optB88-vdW": [0.0, -0.1, -0.5], "RPBE": [-8.0, -7.5, -7.1], "range": [8.0, 7.5, 7.0], "range_without_RPBE": [0.0, 0.2, 0.5]}}}, "in_rev-vdW-DF2": {"apart": {"CH3NCH2*": "C to 1 Si; N to 1 Si", "CH2NCH2*": "C to 1 Si (×2); N to 1 Ni and 1 Si", "H*": "H to 1 Si"}, "along_the_path": {"before": {"eV_against_the_top_on_the_structures_mesh": -0.74, "parting_C5–H7_Å": 1.11, "bonded": "C to 1 Si; N to 1 Si"}, "top": {"eV_against_the_top_on_the_structures_mesh": 0.0, "parting_C5–H7_Å": 1.77, "bonded": "C to 1 Si; N to 1 Si; H to 1 Si"}, "after": {"eV_against_the_top_on_the_structures_mesh": -0.06, "parting_C5–H7_Å": 2.49, "bonded": "C to 1 Si; N to 1 Si; H to 1 Si"}}, "at_the_top": {"bonds_to_the_slab_Å": {"C1–Si(s)": [2.0], "N4–Si(s)": [1.91], "H7–Si(s)": [1.59]}, "own_bonds_Å": {"C1–H2": 1.1, "C1–H3": 1.1, "C1–N4": 1.48, "N4–C5": 1.33, "C5–H6": 1.09, "C5–H8": 1.09}, "bader_charge_e": -1.36, "bader_charges_e": {"C1": -0.26, "H2": 0.04, "H3": 0.03, "N4": -1.35, "C5": 0.51, "H6": 0.07, "H7": -0.47, "H8": 0.07}, "work_function_eV": {"clean": 4.74, "with_it": 4.07}, "largest_move_of_a_slab_atom_Å": 0.33, "wavenumbers_cm-1": "460i 154 198 232 319 374 487 552 610 688 814 852 925 1111 1134 1216 1327 1390 1455 1548 2933 2997 3018 3125", "structure_Å": "C1 0.00 0.00 1.75; H2 0.10 -1.08 1.93; H3 -0.51 0.46 2.61; N4 1.35 0.59 1.61; C5 1.63 1.67 2.33; H6 2.64 2.09 2.27; H7 0.90 3.03 1.46; H8 1.00 1.92 3.19; Si(s) -1.08 0.15 0.07; Si(s) 2.39 0.19 0.06; Si(s) 0.67 3.46 -0.06"}}, "notes": ["No barrier was sought between the gas and its adsorbed state."], "run_times": ["a search for a fragment's poses with the learned potential PET-MAD (116 atoms): 605 s on 16 vCPUs (AMD EPYC).", "a search for a step's saddles with the learned potential PET-MAD (116 atoms): 1,858 s on 16 vCPUs (AMD EPYC).", "rev-vdW-DF2 search for a saddle and its ends in our DFT code, with the learned potential PET-MAD choosing the steps, 2 runs (116 atoms): 455 to 721 s each on 16 vCPUs (AMD EPYC, Intel Xeon).", "rev-vdW-DF2 relaxation of a slab in our DFT code (108 atoms): 33 s on 16 vCPUs (AMD EPYC).", "rev-vdW-DF2 single point on a slab in our DFT code, with a search for lower electronic states, 3 runs (108 to 116 atoms): 26 to 353 s each on 16 vCPUs (AMD EPYC).", "r²SCAN+rVV10 single point on a slab in our DFT code, with a search for lower electronic states, 2 runs (108 to 116 atoms): 128 to 317 s each on 16 vCPUs (AMD EPYC, Intel Xeon).", "optB88-vdW single point on a slab in our DFT code, with a search for lower electronic states, 2 runs (108 to 116 atoms): 47 to 53 s each on 16 vCPUs (AMD EPYC).", "RPBE single point on a slab in our DFT code, with a search for lower electronic states, 2 runs (108 to 116 atoms): 45 to 141 s each on 16 vCPUs (AMD EPYC, Intel Xeon).", "searches for saddles and their ends with a learned potential, and not DFT (116 atoms): 15 s on one shared H100.", "rev-vdW-DF2 force constants of an adsorbate by finite differences in our DFT code, 2 runs (116 atoms): 423 to 448 s each on 16 vCPUs (AMD EPYC)."]}